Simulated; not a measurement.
{"formula": "Th2OsPt3Si4", "space_group": "P-4m2", "property": "optical response and colour of a metal", "method": {"name": "r²SCAN", "program": "dft", "known_error": "In our tests on 21 metals, its reflectance near 633 nm missed the measured one by 4 percentage points in the median, but by 19 to 28 in copper, TiN and AuAl₂, and in an earlier test by 38 in VN."}, "notes": ["The spectrum is that of independent particles, without local fields or spin–orbit coupling. The free electrons' damping isn't calculated, but taken as 0.1 eV. The transitions between bands are smeared by 0.1 eV, and their lifetimes, which would smooth peaks and dips, are left out.", "A reflectance is a flat surface's at normal incidence, and the colour is that of its mirror reflection in daylight. They and ε are means over polarisations. The film is free-standing and has that mean ε, and the sunlight is AM1.5G. The sphere is far smaller than the wavelength, and a value for a range is a mean over photon energy.", "The lowest plasmon is taken as the first energy at which ε₁ rises through zero with an ε₂ under 2, or under 5 if that zero is sharp. The strongest peak of energy loss can lie far higher. Over 8 eV ε₁ often grazes zero, so the plasmon can be many eV wide, and another zero could have counted. Its energy hasn't been tested against measurement."], "structure": {"cell": {"a": 4.2, "c": 9.999}, "sites": [["Th", "2g", 0, 0.5, 0.2486], ["Os", "1a", 0, 0, 0], ["Pt", "1b", 0.5, 0.5, 0], ["Pt", "2g", 0, 0.5, 0.6219], ["Si", "1c", 0.5, 0.5, 0.5], ["Si", "1d", 0, 0, 0.5], ["Si", "2g", 0, 0.5, 0.869]], "relaxed_in": "r²SCAN", "starting_structure": "a calculated one from the Alexandria database"}, "values": {"unscreened_plasma_energy_of_free_electrons_eV": 3.48, "least_unscreened_plasma_energy_over_polarisations_eV": 2.34, "polarisation_of_plasmon_and_onset": "across c", "lowest_plasmon_eV": 17.85, "interband_onset_eV": null, "reflectance_percent": {"450 nm": 47, "550 nm": 51, "633 nm": 50, "650 nm": 50}, "permittivity_at_633_nm": {"ε1": 13, "ε2": 22}, "interband_ε2": {"0.5 eV": 34, "0.75 eV": 15, "1 eV": 12, "1.25 eV": 15, "1.5 eV": 15, "2 eV": 21, "3 eV": 16, "5 eV": 11}, "colour_CIELAB": {"L*": 76, "a*": -1, "b*": 2, "C*": 2}, "sunlight_absorbed_by_an_opaque_piece_percent": 51, "daylight_through_a_10_nm_film_percent": 21, "width_of_hyperbolic_range_eV": 0.0, "absorption_of_a_small_sphere_in_water_um2_per_um3": {"400 to 700 nm": 11, "700 to 1350 nm": 4.8}, "mean_interband_ε2_from_800_to_2500_nm": 16}, "ground_state": {"method": "r²SCAN", "program": "dft", "energy_above_hull_meV_per_atom": 0, "magnetic_order": "none"}, "notes_on_the_results": {"notes": ["The free electrons' plasma energy is 3.48 eV (3.9 across c and 2.3 along c). The plasmon is given for light polarised across c, where the crystal conducts best. That polarisation's ε₁ first rises through zero at 0.91 eV, but with an ε₂ of 12 that is too damped to count as a plasmon. The lowest zero that is sharp, or has little loss, is the plasmon at 17.85 eV.", "Up to 8 eV, the mean ε₂ of the transitions between bands has local peaks of 22 at 2.1 eV and 12 at 4.8 eV. For light polarised across c, the ε₂ of the transitions between bands is already over 1 at 0.3 eV, the lowest energy that is looked at, so no onset is given. A clear window, in which it stays under 1 just above the plasmon, is looked for only where the plasmon lies under 5 eV.", "Between 0.5 and 5 eV, a small sphere of it in water absorbs with its most prominent peak at 0.87 eV, where its cross-section for each volume is 6.5 μm² per μm³ and ε is −2.3 + 13i for the polarisation that absorbs most. By 5 eV that cross-section has risen further, to 39. The sphere's plasmon needs ε₁ near −3.5 and a small ε₂.", "From 6.07 eV to 7.53 eV, ε₁ is negative for one polarisation and positive for another, and that is the widest of several such stretches. But to count as hyperbolic it has to be larger in size than ε₂ in both, and no such range is 0.05 eV wide. Within that stretch it comes nearest at 6.64 eV, where ε is 1.7 + 7.8i across c and −2.0 + 8.6i along c."]}, "run_times": {"this_property": ["r²SCAN single point with independent-particle optics (10 atoms, 300 k-points, 75-point k-mesh for the optics, 153 bands, k·p interpolation between the k-points): 2.1 min on 4 vCPUs (Intel Xeon)."]}}